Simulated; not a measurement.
{"formula": "CrP3O9", "space_group": "C2/c", "property": "relaxed structure and formation energy", "method": {"name": "r²SCAN+U (U = 1 eV on Cr)", "program": "dft", "known_error": "On oxides and halides with a U in our tests, it missed measured formation enthalpies by 0.03 eV per atom and volumes by 1% on average. Its competing phases and elements may have used one too. Put on one zero, their energies agreed within 0.13 meV per atom in nine of ten, but about one magnetic run in fifty ended in another state."}, "notes": ["The hull is built from a list of measured and predicted phases of these elements, in the same method. Most of those were relaxed by a learned potential and then loosely by DFT, which in a few left the potential's cell as it was.", "The energies of the metals with a U, and of O₂, F₂ and Cl₂, each have a shift that is fitted to measured formation enthalpies.", "A label such as P1 counts that element's sites, in the structure's order.", "The formation energy is relative to Cr's fitted energy, black P (measured enthalpies usually start from red P or else from white P, which lies higher) and O₂'s fitted energy.", "Its gap is called direct or indirect in the zone of the magnetic cell, which is twice as large as the crystal's primitive cell and folds its bands.", "In our tests on oxides, the gap in r²SCAN with a U missed measured ones by 0.5 eV on average, and was about as often too wide as too narrow.", "r²SCAN+U can choose the wrong magnetic order, or give one to a crystal that really has none."], "caution": "Some of these results are doubtful; see the notes after them.", "values": {"formation_energy_eV_per_atom": -2.421, "energy_above_hull_meV_per_atom": 11, "band_gap_eV": 3.76, "gap_is_direct": false, "least_direct_gap_eV": 3.78, "density_g_per_cm3": 3.01, "volume_Å3_per_atom": 12.26, "magnetic_order": "antiferromagnetic", "kind_of_order_is_decided_in_this_method": true, "net_moment_μB_per_formula_unit": 0.0, "dimensions_of_bonding": 3, "is_polar": false, "nearest_neighbours_Å": {"P–O": 1.49, "Cr–O": 1.95}, "neighbours": {"Cr": "6 O (2 at 1.95 and 4 at 1.98 Å) [CrO₆ octahedron]", "P1 and P2": "4 O at 1.49 to 1.58 Å", "O1": "2 P at 1.57 Å (180° apart)", "O2": "2 P at 1.58 Å (149° apart)", "O3, O4 and O5": "1 P at 1.49 Å and 1 Cr at 1.95 to 1.98 Å (P–O–Cr 137 to 145°)"}, "lowest_mixture_of_other_formulas": [{"formula": "Cr2P4O13", "space_group": "P2_1/c", "share_of_atoms": 0.731, "formation_energy_eV_per_atom": -2.445, "structure_is_from": "the Materials Project"}, {"formula": "P2O5", "space_group": "Pnma", "share_of_atoms": 0.269, "formation_energy_eV_per_atom": -2.224, "structure_is_from": "the Materials Project"}], "energy_above_that_mixture_meV_per_atom": -35}, "measured": ["Measured on CrP3O9 (Cc): volume 11.93 Å³/atom (diffraction).", "Measured on CrP3O9 (Cc): volume 11.86 Å³/atom (293 K, diffraction)."], "structure": {"cell": {"a": 13.074, "b": 6.457, "c": 9.355, "beta": 126.18}, "sites": [["Cr", "4c", 0.25, 0.25, 0], ["P", "4e", 0, 0.4553, 0.25], ["P", "8f", 0.1145, 0.0952, 0.1791], ["O", "4a", 0, 0, 0], ["O", "8f", 0.0571, 0.311, 0.1775], ["O", "8f", 0.1025, 0.4271, 0.9074], ["O", "8f", 0.1403, 0.0288, 0.8314], ["O", "8f", 0.2236, 0.1321, 0.1709]], "relaxed_in": "r²SCAN+U (U = 1 eV on Cr)", "before_relaxation": {"source": "a calculated one from the Materials Project", "space_group": "C2/c", "cell": {"a": 13.302, "b": 6.536, "c": 9.538, "beta": 126.25}, "sites": [["Cr", "4c", 0.25, 0.25, 0], ["P", "4e", 0, 0.4516, 0.25], ["P", "8f", 0.1134, 0.0945, 0.1771], ["O", "4a", 0, 0, 0], ["O", "8f", 0.0552, 0.3079, 0.176], ["O", "8f", 0.103, 0.4319, 0.9047], ["O", "8f", 0.1405, 0.0304, 0.8277], ["O", "8f", 0.2204, 0.1331, 0.1672]]}}, "notes_on_the_results": {"notes": ["A learned potential took the relaxation's first steps, and DFT finished it. Its relaxation looked for no distortion of lower symmetry, except any that an order of spins or orbitals brings. A separate calculation of its harmonic phonons, in the same method, gave an imaginary mode. That may mean that the crystal would distort at 0 K, but in a metal or a magnet it can also be only an error of that calculation. These values are for the structure as given.", "Through its 6 O, Cr shares corners with 6 P. Through its 4 O, each P shares corners with 2 Cr and 2 P (P–O–P 149 to 180°).", "The crystal lies 11 meV per atom above another structure of this formula, a measured one (COD 2106239) in space group P2_1/c. That structure has a formation energy of −2.431 eV per atom and 14.7 Å³ per atom, and is listed with 52 atoms in its primitive cell. On its own mesh of k-points, that structure's gap is 3.7 eV in r²SCAN+U (a full calculation may find another magnetic order, and a gap that differs by about 1 eV).", "Occupations of the d shells' natural orbitals, out of 1 for each spin, with U = 1 eV on Cr: Cr, majority 0.98, 0.97 × 2, 0.27, 0.26 and minority 0.22, 0.21, 0.09, 0.08, 0.07."]}, "run_times": {"relaxation_and_ground_state": ["The learned potential PET-OMat, first guess at the structure, which DFT may not use (26 atoms): 10 s on 4 vCPUs (Intel Xeon).", "r²SCAN+U single point, 12 runs (spin-polarised): from 7 s (26 atoms, 36 k-points, light settings) to 24 s (52 atoms, 60 k-points) on 16 vCPUs (AMD EPYC), summing to 2.5 min.", "r²SCAN+U single point (26 atoms, 36 k-points, light settings): 14 s on 4 vCPUs (AMD EPYC).", "r²SCAN+U relaxation (26 atoms, 36 k-points, spin-polarised, 6 steps): 15 s on 16 vCPUs (AMD EPYC).", "r²SCAN+U single point with band energies, 2 runs (52 atoms, 60 k-points, spin-polarised): 39 s (bands at 22 k-points) and 62 s (bands at 55 k-points) on 16 vCPUs (AMD EPYC).", "Together these used 72 vCPU-minutes."]}}